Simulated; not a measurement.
{"material": "amorphous Ge₃₅As₃₀S₃₅", "nominal_atomic_percent": {"As": 30.0, "Ge": 35.0, "S": 35.0}, "how_its_cells_were_made": "A learned potential (a NEP) cooled 6 melts of about 100 atoms (starting temperature 1200 K) at 0.7 K/ps, under 0.3 GPa, and another, PET-MAD, annealed them. VASP, in r²SCAN+rVV10 without spin, then relaxed each glass's atoms and volume at 0 K. The melts were cooled under a load, which was chosen to bring six trial glasses near their measured densities. So fast a quench leaves more disorder than a real glass has, and the composition may really crystallise or unmix.", "cells": 6, "density": {"method": "The volume that VASP's r²SCAN+rVV10 gave after the learned potential's quench.", "known_error": "It was about 4% under the measured density in 32 chalcogenide glasses and films.", "g_per_cm3": 3.99}, "thermal_conductivity": {"method": "Calculated by the harmonic theory of Allen and Feldman, in r²SCAN+rVV10 without spin, by our plane-wave PAW DFT code. That relaxed each cell's atoms again at its volume, to 0.003 eV/Å, and found its force constants by perturbation theory, at 300 eV and Γ. They were interpolated to 4×4×4 wavevectors, with the long-ranged forces of the Born charges. Those forces are left out in cells 3 and 6, where the filled and empty levels at that k-point, which may be a defect's, lie within 0.5 eV, and the levels there are smeared by 0.05 eV. A mode's diffusivity sums its couplings to the others by the heat flux, and we gave that sum's delta function a Gaussian's standard deviation of 0.54 to 0.57 meV, which is four spacings of the lower half of the modes. The modes have Bose–Einstein statistics, and the structure is frozen at every temperature. Anharmonicity, the long free paths of sound waves, any electrons' heat and a film's interfaces are left out.", "known_error": "It usually reads low, and it failed its check on changes. For about 35 chalcogenide glasses and films at room temperature, it gave a median of about 0.75 of the measured value, and 0.6 to 1.15 for eight in ten. Most bulk selenides read about 0.7, as did Ge₂Sb₂Te₅, the best-measured film, while one laboratory's films and two Te-rich glasses mostly read high. It followed the changes among bulk Ge–Ga–Se glasses, but among like tellurides it did worse than assuming none. Other temperatures are unchecked, and many such glasses soften or crystallise below 600 K.", "numerical_tests": "In tests on about ten chalcogenide cells, another k-point moved the value at 300 K by up to 4%, and the recommended 500 eV by about 1% at most. Leaving out the Born charges' forces lowered it by 2 to 6%. VASP's force constants, with our own sum, gave 7% more in one cell. Twice the atoms moved GeSe₂'s by −1 ± 3%.", "at_300_k_w_per_m_k": 0.226, "its_standard_error_over_the_cells": 0.004, "by_cell_at_300_k_w_per_m_k": {"1": 0.238, "2": 0.235, "3": 0.209, "4": 0.224, "5": 0.222, "6": 0.228}, "thermal_diffusivity_at_300_k_mm2_per_s": 0.146, "by_temperature_w_per_m_k": {"100 K": 0.192, "150 K": 0.211, "200 K": 0.219, "250 K": 0.223, "300 K": 0.226, "400 K": 0.229, "500 K": 0.23, "600 K": 0.231}}, "minimum_thermal_conductivity": {"method": "Cahill and Pohl's formula, for comparison, with the speeds of sound from Voigt's averages of VASP's r²SCAN+rVV10 elastic constants. For those a learned potential proposed how the ions follow a strain.", "known_error": "It reads high. For about 35 chalcogenides, the value at 300 K was a median 1.3 times the measured one, and 1.1 to 2.1 for eight in ten. Such cells' Young's moduli average about 14% under the measured ones, so the speeds are probably a little low.", "longitudinal_and_transverse_speeds_km_per_s": [3.26, 1.81], "at_300_k_w_per_m_k": 0.44, "at_high_temperature_w_per_m_k": 0.45}, "thermodynamics": {"method": "Our harmonic sums over the same r²SCAN+rVV10 modes of our DFT code, at constant volume.", "known_error": "They weren't checked against measurements. They leave out anharmonicity, expansion, the glass transition and the configurational entropy.", "heat_capacity_j_per_g_k": {"100 K": 0.245, "150 K": 0.314, "200 K": 0.352, "250 K": 0.374, "300 K": 0.387, "400 K": 0.401, "500 K": 0.409, "600 K": 0.413}, "vibrational_entropy_at_300_k_j_per_k_and_mole_of_atoms": 33.4, "zero_point_energy_mev_per_atom": 35.3}, "vibrations": {"method": "Our sums over the same harmonic r²SCAN+rVV10 modes and Allen–Feldman diffusivities of our DFT code, with the cells pooled. A participation ratio is 1 where all atoms share a mode's energy equally.", "known_error": "They weren't checked against measurements. In four cells of various glasses, VASP's wavenumbers agreed within about 5 cm⁻¹ (root mean square). So small a cell describes the lowest band poorly, and overstates a localised mode's participation ratio.", "columns": ["per cent of the modes", "their mean diffusivity in mm²/s", "per cent of the conductivity at 300 K", "their mean participation ratio at Γ", "per cent of the infrared intensity at Γ, by the Born charges of cells 1, 2, 4 and 5"], "by_wavenumber_per_cm": {"0 to 50": [6.7, 0.519, 25.9, 0.46, 0.6], "50 to 100": [19.3, 0.278, 39.6, 0.49, 3.2], "100 to 150": [18.8, 0.154, 20.9, 0.42, 7.4], "150 to 200": [11.4, 0.067, 5.4, 0.25, 6.2], "200 to 250": [13.8, 0.037, 3.4, 0.16, 8.9], "250 to 300": [10.3, 0.024, 1.6, 0.11, 13.7], "300 to 350": [8.2, 0.026, 1.3, 0.08, 28.1], "350 to 400": [9.7, 0.032, 1.8, 0.09, 28.1], "400 to 450": [1.8, 0.009, 0.1, 0.04, 3.8]}}, "dielectric_response": {"method": "Perturbation theory in r²SCAN+rVV10 by our DFT code, on one shifted k-point, with the ions' part from the harmonic modes at Γ. One soft mode can dominate that part in a cell, so these are medians over cells 1, 2, 4 and 5.", "known_error": "These weren't checked against measurements, and defect levels in a quenched cell's gap can inflate them. In 99 chalcogenide cells the electronic constant was a median 6% above that of a method in VASP, and the static one 9%. In cells 1, 2, 4 and 5, the program warned that the k-points may be too few for this response.", "electronic_dielectric_constant": 10.5, "static_dielectric_constant": 14.7, "mean_born_charges_e": {"As": -0.1, "Ge": 1.97, "S": -1.92}}, "run_times": ["r²SCAN+rVV10 relaxation, perturbation theory with a field and Allen–Feldman sums in our DFT code, 4 runs (100 atoms): 640 to 833 s each on 16 vCPUs (AMD EPYC).", "r²SCAN+rVV10 relaxation, perturbation theory and Allen–Feldman sums in our DFT code, 2 runs (100 atoms): 689 to 774 s each on 16 vCPUs (AMD EPYC, Intel Xeon)."]}